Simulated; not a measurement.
{"material": "amorphous As₅₀Ge₂₀Se₃₀", "nominal_atomic_percent": {"As": 50.0, "Ge": 20.0, "Se": 30.0}, "how_its_cells_were_made": "A learned potential (a NEP) cooled 6 melts of about 100 atoms (starting temperature 1200 K) at 0.7 K/ps, under 0.3 GPa, and another, PET-MAD, annealed them. VASP, in r²SCAN+rVV10 without spin, then relaxed each glass's atoms and volume at 0 K. The melts were cooled under a load, which was chosen to bring six trial glasses near their measured densities. So fast a quench leaves more disorder than a real glass has, and the composition may really crystallise or unmix.", "cell": "Number 4 of 6. One cell's values scatter about the glass's.", "atoms_in_the_cell": {"As": 50, "Ge": 20, "Se": 30}, "structure": {"method": "A learned potential's quench, last relaxed in r²SCAN+rVV10 by our DFT code.", "cubic_cell_side_angstrom": 14.059, "positions_angstrom": {"As": [[11.29, 11.43, 3.71], [0.37, 11.99, 10.24], [7.34, 6.46, 5.51], [5.31, 12.27, 6.86], [12.29, 4.9, 8.63], [12.66, 4.11, 4.11], [4.29, 11.99, 10.77], [10.41, 13.48, 8.58], [12.63, 7.32, 5.54], [14.01, 6.99, 12.34], [1.13, 0.27, 10.07], [5.42, 6.46, 7.07], [10.34, 9.56, 6.9], [4.81, 0.56, 5.24], [4.93, 4.37, 4.26], [4.95, 5.47, 0.87], [4.61, 3.12, 8.08], [11.39, 0.58, 12.85], [10.33, 2.58, 6.39], [7.39, 4.21, 4.43], [3.57, 0.08, 9.79], [4.22, 6.42, 3.08], [5.86, 7.38, 13.63], [7.61, 4.69, 1.93], [12.74, 2.37, 5.85], [5.24, 11.48, 3.76], [5.12, 6.1, 10.56], [0.43, 5.75, 5.38], [6.28, 1.83, 6.8], [14.04, 4.07, 7.15], [8.59, 13.2, 6.95], [6.59, 13.86, 8.28], [3.77, 4.35, 11.73], [3.77, 13.32, 0.62], [7.68, 8.46, 0.93], [8.83, 6.74, 2.29], [2.93, 5.95, 13.46], [10.89, 5.64, 4.95], [1.7, 7.11, 10.58], [1.5, 13.03, 13.78], [10.25, 4.84, 7.2], [12.36, 13.68, 0.8], [9.13, 1.06, 13.81], [3.78, 4.74, 6.35], [3.75, 1.71, 0.42], [1.56, 11.01, 8.29], [12.03, 10.75, 8.39], [6.29, 4.85, 8.74], [5.96, 9.98, 7.55], [6.26, 7.72, 3.7]], "Ge": [[7.77, 13.07, 1.48], [13.84, 4.34, 12.48], [3.11, 12.92, 7.74], [10.3, 1.83, 8.7], [8.32, 10.86, 7.73], [4.37, 2.13, 3.47], [13.21, 10.45, 2.55], [10.28, 12.97, 2.0], [12.41, 8.21, 3.23], [2.15, 11.61, 11.88], [9.19, 12.91, 10.61], [12.46, 8.45, 9.15], [2.51, 9.62, 3.1], [0.77, 8.74, 13.95], [9.55, 3.29, 0.87], [5.3, 12.97, 12.78], [8.14, 0.93, 11.59], [11.01, 2.61, 2.78], [5.28, 9.47, 5.18], [10.36, 6.67, 0.43]], "Se": [[8.36, 2.6, 9.9], [4.51, 9.99, 1.91], [2.91, 8.98, 5.38], [10.23, 9.27, 3.28], [10.19, 7.85, 8.6], [2.71, 9.47, 12.76], [7.56, 11.42, 3.5], [10.9, 12.36, 12.15], [1.49, 7.77, 1.98], [13.1, 10.32, 0.14], [13.75, 11.18, 6.75], [12.97, 1.74, 1.67], [7.11, 11.64, 13.47], [2.3, 1.88, 2.45], [12.12, 8.1, 11.49], [2.57, 0.57, 6.1], [12.52, 6.57, 1.44], [10.37, 4.7, 13.17], [9.82, 0.68, 3.59], [9.48, 8.56, 13.36], [5.82, 1.17, 12.05], [0.58, 7.57, 8.54], [1.65, 4.57, 10.52], [1.17, 11.57, 3.17], [8.12, 10.84, 10.14], [0.97, 0.92, 12.38], [12.2, 2.78, 9.79], [5.86, 1.77, 1.68], [1.36, 4.36, 0.26], [6.93, 5.83, 12.12]]}}, "density": {"method": "The volume that VASP's r²SCAN+rVV10 gave after the learned potential's quench.", "known_error": "It was about 4% under the measured density in 32 chalcogenide glasses and films.", "g_per_cm3": 4.52}, "thermal_conductivity": {"method": "Calculated by the harmonic theory of Allen and Feldman, in r²SCAN+rVV10 without spin, by our plane-wave PAW DFT code. That relaxed the cell's atoms again at its volume, to 0.003 eV/Å, and found its force constants by perturbation theory, at 300 eV and Γ. They were interpolated to 4×4×4 wavevectors, with the long-ranged forces of the Born charges. A mode's diffusivity sums its couplings to the others by the heat flux, and we gave that sum's delta function a Gaussian's standard deviation of 0.46 meV, which is four spacings of the lower half of the modes. The modes have Bose–Einstein statistics, and the structure is frozen at every temperature. Anharmonicity, the long free paths of sound waves, any electrons' heat and a film's interfaces are left out.", "known_error": "It usually reads low, and it failed its check on changes. For about 35 chalcogenide glasses and films at room temperature, it gave a median of about 0.75 of the measured value, and 0.6 to 1.15 for eight in ten. Most bulk selenides read about 0.7, as did Ge₂Sb₂Te₅, the best-measured film, while one laboratory's films and two Te-rich glasses mostly read high. It followed the changes among bulk Ge–Ga–Se glasses, but among like tellurides it did worse than assuming none. Other temperatures are unchecked, and many such glasses soften or crystallise below 600 K.", "at_300_k_w_per_m_k": 0.154, "along_x_y_and_z_at_300_k_w_per_m_k": [0.144, 0.147, 0.172], "by_temperature_w_per_m_k": {"100 K": 0.137, "150 K": 0.146, "200 K": 0.151, "250 K": 0.153, "300 K": 0.154, "400 K": 0.156, "500 K": 0.156, "600 K": 0.156}}, "dielectric_response": {"method": "Perturbation theory in r²SCAN+rVV10 by our DFT code, on one shifted k-point, with the ions' part from the harmonic modes at Γ. One soft mode can dominate that part in a cell.", "known_error": "These weren't checked against measurements, and defect levels in a quenched cell's gap can inflate them. In 99 chalcogenide cells the electronic constant was a median 6% above that of a method in VASP, and the static one 9%. In this cell, the program warned that the k-points may be too few for this response.", "electronic_dielectric_constant": 10.2, "static_dielectric_constant": 14.1, "mean_born_charges_e": {"As": 0.12, "Ge": 1.99, "Se": -1.53}}, "run_times": ["r²SCAN+rVV10 relaxation, perturbation theory with a field and Allen–Feldman sums in our DFT code (100 atoms): 920 s on 16 vCPUs (AMD EPYC)."]}